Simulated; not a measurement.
{"formula": "Ba3Ti3O6(BO3)2", "space_group": "P-62m", "property": "point defect", "of": {"defect": "O vacancy", "site": ["O", "3f", 0.7363, 0, 0]}, "method": {"name": "r²SCAN supercell at one k-point, searched from several starting structures in PBEsol, corrected for its size, and set against HSE06's band edges", "program": "VASP 6.6.1, with our DFT code for the band edges and the permittivity, and pydefect 0.10.1 for the correction", "known_error": "Seven anion vacancies' levels were 0.6 eV from measured ones on average; formation energies were 0.5 eV off for Schottky and Frenkel pairs, nearly all in halides, and a like calculation of neutral oxygen vacancies was 0.8 eV off."}, "notes": ["The remaining notes are on the crystal's structure and ground state.", "The gap in r²SCAN is typically 20 to 30% too narrow, by our tests."], "caution": "Some of these results are doubtful; see the notes after them.", "structure": {"cell": {"a": 8.8, "c": 3.814}, "sites": [["Ba", "3f", 0.4041, 0, 0], ["Ti", "3g", 0.7657, 0, 0.5], ["B", "2d", "1/3", "2/3", 0.5], ["O", "3f", 0.7363, 0, 0], ["O", "3g", 0.1855, 0, 0.5], ["O", "6k", 0.1858, 0.6813, 0.5]], "relaxed_in": "r²SCAN", "starting_structure": "a measured one from the Crystallography Open Database"}, "values": {"stable_charges": null, "transition_levels": null, "formation_energy_with_fermi_level_at_valence_band_top_eV": null, "formation_energy_with_fermi_level_in_mid_gap_eV": null}, "ground_state": {"method": "r²SCAN", "program": "our DFT code", "energy_above_hull_meV_per_atom": 14, "magnetic_order": "none"}, "notes_on_the_results": {"notes": ["By its imaginary polar vibration the perfect crystal would distort at 0 K, and these numbers are for the undistorted form.", "Charges from +2 to 0 were calculated, in a supercell of 60 atoms whose images lie 9.6 Å apart. There, at one mean-value k-point, away from Γ, VASP relaxed eight defect structures with PBEsol, and then, with r²SCAN, the best at each charge that the defect held. A relaxation stops, often at its first step in the second functional, once it is predicted to gain under 4 meV more in the first or 8 meV in the second, and that gain is counted. One that runs out of steps may have up to 50 meV left. The size correction (after Kumagai and Oba) uses a static permittivity taken as 32 to over 200 by axis. In our DFT code's perturbation theory with r²SCAN a polar vibration is imaginary, at 157i cm⁻¹, so the crystal has no static permittivity of its own, and that vibration is taken as real and very soft. Of three sites it is on the one that is lowest at a charge of +2, by 1.22 and 1.75 eV in PBEsol. Its other charges were started only there, and on another site its levels may differ.", "In our DFT code's perturbation theory with r²SCAN a polar vibration at Γ is imaginary, at 157i cm⁻¹, so the crystal would distort, unless zero-point motion or heat holds it. The numbers below are for its undistorted form, and may include some of that distortion's gain. Any correction for the cell's size uses a stand-in for its permittivity. So they are printed only as calculated, and, whatever is said below, none counts as a value.", "The band edges are HSE06's, by our DFT code, 3.7 eV apart. Aligned by the mean electrostatic potential, HSE06's valence-band top lies 0.69 eV below r²SCAN's, and its conduction-band bottom 0.41 eV above r²SCAN's, whose gap is 2.62 eV with the supercell's settings. Unless it is said below, a deep level stays put while those edges move, so its depth changes by that edge's shift.", "As the Fermi level rises through the gap, the defect's charge goes from +2 to +1, then 0. (+2/+1) lies 3.29 eV above the valence-band top and 0.45 eV below the conduction-band bottom: its electron traps itself on a single Ti (one with 6 O neighbours). That comes from the closed shell's own orbital, counted from the band edge, which avoids the self-interaction that spreads such a carrier. This level moves with that edge, so HSE06's shift is no part of its depth. (+1/0) isn't settled: at a charge of 0, a further electron may well be held like the one before it, but this method can't show by how much. It isn't known whether the defect can turn negative.", "At a charge of +2, its 2 nearest Ti (at first 1.92 Å away) move about 0.15 Å outwards. At a charge of +1 the defect has the trapped electron. 66% of its orbital is on one Ti, with 6% on another Ti nearby. The first Ti's 6 bonds to O, of 1.87 to 2.06 Å, lengthen by between 0.00 and 0.10 Å.", "Formation energy: −2.43 eV with the Fermi level in mid-gap (−6.16 eV at the valence-band top and 0.86 eV or less at the conduction-band bottom), under the conditions of growth that favour the defect most, with a chemical potential, counted from the element at 0 K, of −4.07 eV for O, in equilibrium with solid BaTiO₃ from the Materials Project, solid BaTi(BO₃)₂ from the Materials Project, solid TiB₂ from the Materials Project and solid BaB₂O₄ from the Materials Project. Under the conditions that favour it least, it costs 2.97 eV more. Where the energy is below zero, the defect would form until it had moved the Fermi level. These energies put the crystal 14 meV per atom above its competing phases of other formulas, which is within the functional's error, so it is taken as level with them, which narrows the chemical potentials' range or fixes them.", "At a charge of +1 the defect can capture a hole from the valence-band top, which frees 3.29 eV. The atoms then move, by 4.3 amu^½ Å in mass-weighted distance, and give 0.62 eV to phonons, so the emission peaks at 2.66 eV. Of that relaxation, 0.38 eV is the correction for the cell's size, mostly for the ions' polarisation beyond it. The motion and its forces are only those within the cell. By the forces that set off that motion, the phonons' mean energy is 100 meV, and so the Huang–Rhys factor is 6.2. That makes the band 0.59 eV wide at half its height in the cold, and 0.60 eV at 300 K. The two states' parabolas cross 2.8 eV up, which is the classical barrier to capture without light. Any error in HSE06's gap passes into these energies."]}, "run_times": {"this_property": ["Our DFT code, r²SCAN single point (20 atoms, 54 k-points): 16 s on 4 vCPUs (Intel Xeon).", "Our DFT code, HSE06 single point with band energies (20 atoms, 54 k-points, bands at 1 k-point): 88 s on 16 vCPUs (Intel Xeon).", "Our DFT code, r²SCAN single point with band energies (20 atoms, 128 k-points, bands at 4 k-points): 22 s on 4 vCPUs (Intel Xeon).", "Our DFT code, r²SCAN DFPT Γ-point phonons, permittivity and Born charges with their ground state (20 atoms, 63 k-points, further k-points of its own for the field's response): 2.0 min on 4 vCPUs (AMD EPYC 9R45).", "pydefect, finite-size charge corrections, 9 runs: 2 to 6 s each on 4 vCPUs, summing to 29 s.", "Its runs, timed or not, include those on the perfect crystal, and any on an element, but not those behind its hull of competing phases."]}}